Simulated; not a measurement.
{"formula": "Sr2ZnSbN", "space_group": "P2_1/m", "property": "surface energy and band edges", "of": {"face": "(0 0 1)", "termination": "Sr, with Sb at 0.56 Å beneath it as cut"}, "method": {"name": "r²SCAN+rVV10 on a slab, with HSE06 for the band edges that are marked so", "program": "dft", "known_error": "In our tests on ten faces, ionisation energies were on average 0.4 eV off in HSE06 and 0.8 in r²SCAN, and up to 1.1 and 1.7 too low (MgO), and seven faces' affinities 0.3 and 0.4 eV off on average, and up to 0.9 and 1.2; the surface energy is untested."}, "notes": ["The band edges are the crystal's own, and leave out the face's states in the gap.", "The cut breaks 13.5 Sr–Sb (3.45 Å) bonds per nm², for the two new faces together.", "The slab is bare and stoichiometric. A learned potential (PET-OMat) chose its cut and starting positions, from which r²SCAN+rVV10 relaxed it, with its middle held. A reconstruction may have been missed.", "The values leave out spin–orbit coupling.", "The remaining notes are on the crystal's structure and ground state.", "Without spin–orbit coupling, a narrow gap in r²SCAN+rVV10 of a compound of Sb, Te, Hg or Tl can be too wide as well as too narrow."], "values": {"surface_energy_J_per_m2": 0.7, "ionisation_energy_eV": 2.55, "electron_affinity_eV": 1.89, "ionisation_energy_hse06_eV": 2.67, "electron_affinity_hse06_eV": 1.65, "gap_at_face_eV": 0.55, "filled_surface_states_above_valence_top_eV": 0.11, "tensile_surface_stress_averaged_over_directions_N_per_m": 0.4, "outer_atoms_move_out_from_slab_middle_A": {"Sr": -0.14}}, "structure": {"cell": {"a": 7.069, "b": 4.184, "c": 8.776, "beta": 108.42}, "sites": [["Sr", "2e", 0.1888, 0.25, 0.3687], ["Sr", "2e", 0.1959, 0.25, 0.9686], ["Zn", "2e", 0.5506, 0.25, 0.7585], ["Sb", "2e", 0.68, 0.25, 0.3011], ["N", "2e", 0.8327, 0.25, 0.8316]], "relaxed_in": "r²SCAN+rVV10", "starting_structure": "a calculated one from the Alexandria database", "slab": {"atoms": 30, "thickness_A": 25.0, "surface_cell": {"a": 4.18, "b": 7.07, "gamma": 90.0}}}, "ground_state": {"method": "r²SCAN+rVV10", "program": "dft", "energy_above_hull_meV_per_atom": 0, "magnetic_order": "none"}, "run_times": {"this_property": ["The learned potential PET-OMat, first guess at the structure, which DFT may not use (10 atoms): 8 s on 4 vCPUs (Intel Xeon).", "The learned potential PET-OMat, screening and relaxations of candidate slabs, 3 runs (at most 128 atoms): from 29 s (1 face) to 4.2 min (14 faces) on 16 vCPUs (AMD EPYC), summing to 5.3 min.", "r²SCAN+rVV10 relaxation in a fixed cell, 6 runs (cell with vacuum): from 30 s (20 atoms, 18 k-points, 6 steps) to 51 s (30 atoms, 24 k-points, 2 steps) on 16 vCPUs (Intel Xeon), summing to 4.2 min.", "r²SCAN+rVV10 single point, 7 runs: from 10 s (10 atoms, 168 k-points) to 51 s (30 atoms, 28 k-points, cell with vacuum) on 16 vCPUs (Intel Xeon), summing to 3.4 min.", "r²SCAN+rVV10 single point, 5 runs: from 21 s (10 atoms, 126 k-points) to 36 s (20 atoms, 12 k-points, cell with vacuum) on 4 vCPUs (Intel Xeon), summing to 2.4 min.", "r²SCAN+rVV10 single point with band energies, 3 runs (30 atoms, cell with vacuum): from 60 s to 67 s (both of those: 28 k-points, bands at 26 k-points) on 16 vCPUs (Intel Xeon), summing to 3.1 min.", "r²SCAN+rVV10 single point with band energies, 2 runs (10 atoms, 72 k-points, bands at 1 k-point): 10 to 20 s each on 4 vCPUs (Intel Xeon).", "HSE06 single point with band energies (10 atoms, 72 k-points, bands at 1 k-point): 31 s on 16 vCPUs (Intel Xeon).", "HSE06 single point, 3 runs (20 atoms, cell with vacuum): from 38 s (8 k-points) to 65 s (12 k-points) on 16 vCPUs (Intel Xeon), summing to 2.4 min.", "Together these used 5.3 vCPU-hours.", "These runs were for 3 cuts of its faces together."]}}